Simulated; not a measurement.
{"fragment": "CHCH2CCCHCHC", "formula": "C7H5", "face": "Ir(211)", "about": "Part of a network of reactions for the thermal atomic layer deposition of Ir on itself. The slab was cut from the crystal at rev-vdW-DF2's lattice (a = 3.859 Å), and is 8.5 Å thick, with its lowest 50% of atoms held. It has (111) terraces three atoms wide, between (100) steps. In rev-vdW-DF2's tests of this slab with Cl, CO and an adatom, a finer k-mesh than the energies' moved an energy of adsorption by up to 0.008 eV (0.4%), a wider cell (where the site was the same) by 0.009 eV (0.5%), and more held layers by 0.02 eV (1.2%), where the percentages are of those energies' mean size.", "method": "Plane-wave PAW DFT. rev-vdW-DF2 made the structures and vibrations, from starts that learned potentials proposed, and r²SCAN+rVV10, optB88-vdW and RPBE are single points on those structures. optB88-vdW is close kin to rev-vdW-DF2, so their agreement shows little, and RPBE has no dispersion, so it binds large fragments too weakly. A star marks what is adsorbed. Each fragment is alone in its cell on a clean face, where a film that grows is crowded and rough. Energies are electronic, with no zero-point energy unless they say so. The slab is Ir72, with its lowest 36 atoms held, in a cell of 1.09 nm² by 25 Å, with a dipole correction. Its k-mesh is 2×2 shifted for structures and 3×3 shifted for energies, which are extrapolated from a Gaussian smearing of 0.2 eV. Each energy had a search for lower electronic states. rev-vdW-DF2's also tested for a magnet, and the other methods have spin only where it found one. Free molecules and solids were relaxed in rev-vdW-DF2 too, in cells and meshes of their own, and each method has one cutoff for them and the slab. Atoms count as bonded within 1.22 times the sum of their covalent radii plus 0.1 Å, and hollows of different stacking aren't told apart. Wavenumbers are with the slab held still, so by the reduced mass the stretch of a bond to one of its atoms is too low, by up to about half where that atom is much the lighter.", "search": "The learned potential PET-MAD relaxed 112 starts, which were made by docking it at random sites. It then tried 96 changes to the lowest. Another learned potential relaxed 144 more starts. DFT relaxed 5 of the proposed structures.", "known_errors": ["Against 9 binding energies of H, O and small molecules on Ru, Rh and Ir, derived from measurements, the mean absolute error was 0.33 eV (29% of the mean size) in rev-vdW-DF2, 0.49 (43%) in r²SCAN+rVV10, 0.33 (29%) in optB88-vdW and 0.29 (25%) in RPBE. In rev-vdW-DF2, all of them were too strong. RPBE's error is mostly that of NH₃ and two alkanes, which it binds too weakly or not at all. In rev-vdW-DF2, 7 differences between them of over 0.2 eV (0.61 on average) were 25% off, and 100% had the right sign. So rev-vdW-DF2 missed our pass mark (0.2 eV and 25%, with differences under 50% off and 85% right in sign). Trends between faces are barely tested. No measured case had a halogen, a precursor or a large ligand, or was on Mo or a compound.", "A random 75 early fragments were searched again, about three times as hard and from another seed. In rev-vdW-DF2 that found a state over 0.1 eV lower (3% of a mean formation energy) in 6 of them, by at most 0.8 eV. The larger ones among them had had about 50 to 65 starts on PET-MAD, where later ones have 112."], "first_starts_that_became_something_else_on_PET-MAD": {"CCH2CCCHCHC* + H*": 8, "CH2CHCCCHCHC*": 4, "cyclo[CCCH2CHCCHCH]*": 3, "cyclo[C(CH2CH)CCHCHC]*": 2, "others": 7}, "formation_energy_eV": {"reaction": "7 CH4(g) → CHCH2CCCHCHC* + 11.5 H2(g)", "rev-vdW-DF2": 6.13, "r²SCAN+rVV10": 6.71, "optB88-vdW": 6.49, "RPBE": 8.83, "range": "2.70 eV, 38% of their mean size (0.58 eV without RPBE)", "signs": "agree"}, "in_rev-vdW-DF2": {"bonded": "C to 3 Ir; C to 1 Ir (×2); C to 2 Ir (×3)", "bonds_to_the_slab_Å": {"C1–Ir(s)": [1.99, 2.03, 2.08], "C2–Ir(s)": [2.43], "C4–Ir(s)": [2.19], "C6–Ir(s)": [2.08, 2.18], "C7–Ir(s)": [2.07, 2.1], "C11–Ir(s)": [2.06, 2.11]}, "own_bonds_Å": {"C1–C2": 1.46, "C2–C4": 1.47, "C4–C6": 1.45, "C6–C7": 1.45, "C7–C8": 1.53, "C8–C11": 1.54}, "bader_charge_e": -0.84, "bader_charges_e": {"C1": -0.34, "C2": -0.06, "C4": -0.07, "C6": -0.19, "C7": -0.2, "C8": 0.07, "C11": -0.28}, "work_function_eV": {"clean": 5.53, "with_it": 4.67}, "d_band_centre_of_the_bonded_atoms_when_clean_eV": -2.07, "largest_move_of_a_slab_atom_Å": 0.22, "wavenumbers_cm-1": "186 207 269 300 326 360 416 429 438 485 520 539 569 650 670 699 772 834 875 902 945 979 1061 1094 1100 1128 1208 1228 1270 1359 1383 2884 2939 2958 3031 3053", "poses_and_their_eV_above_it_on_the_structures_mesh": [["C to 3 Ir; C to 1 Ir (×2); C to 2 Ir (×3)", 0.0], ["C to 2 Ir (×4); C to 1 Ir (×2)", 0.17], ["C to 2 Ir; C to 1 Ir (×3)", 0.59]], "structure_Å": "C1 0.00 0.00 0.15; C2 -0.56 -0.69 1.30; H3 -1.03 -0.11 2.10; C4 0.24 -1.87 1.65; H5 0.20 -2.30 2.65; C6 1.28 -2.20 0.70; C7 2.44 -3.07 0.68; C8 3.28 -3.68 1.80; H9 4.35 -3.38 1.73; H10 2.91 -3.38 2.80; C11 3.02 -5.17 1.54; H12 2.74 -5.76 2.43; Ir(s) 1.03 -1.27 -1.14; Ir(s) -1.18 0.45 -1.40; Ir(s) 1.32 1.36 -0.57; Ir(s) -2.54 -1.33 0.06; Ir(s) -0.56 -3.17 0.07; Ir(s) 3.12 -2.98 -1.27; Ir(s) 1.57 -4.86 0.03; Ir(s) 3.73 -6.44 0.08"}, "run_times": ["a search for a fragment's poses with the learned potential PET-MAD (84 atoms): 614 s on 16 vCPUs (AMD EPYC).", "relaxations with a learned potential, and not DFT (84 atoms): 11 s on one shared H100.", "rev-vdW-DF2 relaxation of a slab, 6 runs (72 to 84 atoms): 37 to 246 s each on 16 vCPUs (AMD EPYC, Intel Xeon).", "rev-vdW-DF2 single point on a slab, with a search for lower electronic states, 3 runs (72 to 84 atoms): 23 to 374 s each on 16 vCPUs (AMD EPYC).", "r²SCAN+rVV10 single point on a slab, with a search for lower electronic states, 2 runs (72 to 84 atoms): 120 to 170 s each on 16 vCPUs (AMD EPYC).", "optB88-vdW single point on a slab, with a search for lower electronic states, 2 runs (72 to 84 atoms): 48 to 57 s each on 16 vCPUs (AMD EPYC).", "RPBE single point on a slab, with a search for lower electronic states, 2 runs (72 to 84 atoms): 37 to 59 s each on 16 vCPUs (AMD EPYC).", "rev-vdW-DF2 force constants of an adsorbate by finite differences in the DFT code, 2 runs (84 atoms): 1,501 to 1,679 s each on 16 vCPUs (Intel Xeon)."]}